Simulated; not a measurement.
{"formula": "Sc1.75Gd0.25O3", "space_group": "Ia-3", "property": "random alloy", "of": {"alloy": "(Sc1-xGdx)2O3", "x": 0.125}, "method": {"name": "r²SCAN on a special quasirandom cell of 40 atoms, at 0 K and without the entropy of mixing; the gap is HSE06's without spin–orbit coupling, from that cell's highest filled level to its lowest empty one", "program": "The DFT code, and icet 4.0 for the arrangement"}, "notes": ["The gap is that of one small arrangement, whose outermost levels may lie on a few atoms, so it can differ in a larger cell.", "r²SCAN can choose the wrong magnetic order for an end member, or give one to a crystal that really has none.", "The cell holds only 2 Gd atoms, so it is a rough stand-in for a random alloy.", "The distances are means over each shared site's 6 nearest atoms.", "Gd could take 2 kinds of site, and which it prefers wasn't sought.", "Our list of phases has no other structure of this formula, so none was compared."], "structure": {"cell": {"a": 9.959}, "sites": [[{"Sc": 0.875, "Gd": 0.125}, "8a", 0, 0, 0], [{"Sc": 0.875, "Gd": 0.125}, "24d", 0.2842, 0, 0.25], ["O", "48e", 0.0975, 0.1429, 0.6311]], "relaxed_in": "r²SCAN", "starting_structure": "one between the relaxed Sc2O3 and Gd2O3, both begun in the structure of Sc2O3, which is a measured one from the Crystallography Open Database"}, "values": {"band_gap_eV": 5.57, "mixing_energy_meV_per_atom": 21.0, "interaction_parameter_eV_per_shared_site": 0.481, "formation_energy_eV_per_atom": -3.819, "net_spin_moment_μB_per_atom": 0.0, "mean_sizes_of_spin_moments_in_atomic_spheres_μB": {"Gd": 6.82}, "density_g_per_cm3": 4.47, "volume_Å3_per_atom": 12.35, "volume_above_vegards_law_percent": 0.1, "mean_nearest_neighbour_distances_Å": {"Sc–O": 2.13, "Gd–O": 2.27}}, "ground_state": {"method": "r²SCAN", "program": "dft", "energy_above_hull_meV_per_atom": 24}, "notes_on_the_results": {"notes": ["The cell's spins were started in the ferrimagnetic order that was found for Gd2O3. No other start was tried, so a lower state may exist, and a real alloy's spins may be disordered. The mixing energy is taken from each end member's own lowest state, which for Sc2O3 has no moments.", "The structure is the supercell's average, in Sc2O3's symmetry, and the atoms lie up to 0.19 Å from its sites. A learned potential took the relaxation's first steps, and DFT finished it.", "The formation energy is relative to hcp Sc (ferromagnetic in r²SCAN, unlike the real metal; the moments lower it by about 40 meV per atom), ferromagnetic hcp Gd and O₂ molecules."], "on_the_method": {"known_error": "In our tests on crystals other than halides to which it gave 4 to 6 eV, HSE06 missed 14 measured band gaps by 0.4 eV on average, nearly always too narrow, and 28 edges of absorption by as much, either way."}}, "run_times": {"this_property": ["The learned potential PET-MAD, first guess at the structure, which DFT may not use (40 atoms): 12 s on 4 vCPUs (AMD EPYC).", "r²SCAN single point, 2 runs (40 atoms, spin-polarised): 25 s (3×3×3 k-mesh) and 75 s (16 k-points, light settings) on 4 vCPUs.", "r²SCAN single point, 60 runs: from 10 s (40 atoms, 5×5×5 k-mesh) to 8.6 min (80 atoms, 2×2×2 k-mesh, spin-polarised, light settings) on 16 vCPUs, summing to 91 min.", "r²SCAN relaxation, 3 runs (40 atoms, 3×3×3 k-mesh): from 12 s (4 steps) to 3.3 min (spin-polarised, 4 steps) on 16 vCPUs, summing to 6.4 min.", "r²SCAN single point with band energies, 5 runs (40 atoms): from 8 s (3×3×3 k-mesh, bands at 25 k-points) to 6.3 min (96 k-points, bands at 134 k-points, spin-polarised) on 16 vCPUs, summing to 17 min.", "r²SCAN single point with band energies (40 atoms, 3×3×3 k-mesh, bands at 2 k-points): 10 s on 4 vCPUs (AMD EPYC).", "The learned potential PET-OMat, first guess at the structure, which DFT may not use (40 atoms): 8 s on 4 vCPUs (Intel Xeon).", "The learned potential PET-OMat, relaxations of the shaken end members, with the choice of their supercell (40 atoms): 21 s on 4 vCPUs (Intel Xeon).", "icet and the learned potential PET-OMat, search for a special quasirandom structure, and its relaxation to start DFT from (40 atoms): 24 s on 4 vCPUs (Intel Xeon).", "HSE06 single point with band energies (40 atoms, 18 k-points, bands at 2 k-points, spin-polarised): 5.2 min on 32 vCPUs (AMD EPYC).", "Together these used 34 vCPU-hours.", "Its runs, timed or not, include those on its pure end members."]}}